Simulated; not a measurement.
{"formula": "CoIr", "space_group": "Cm", "property": "relaxed structure and formation energy", "method": {"name": "r²SCAN", "program": "dft", "known_error": "On magnetic metals in our tests, it missed measured formation enthalpies by 0.08 eV per atom and volumes by 2% on average. Its competing phases and elements may have used any of our builds. Put on one zero, their energies agreed within 0.13 meV per atom in nine of ten, but about one magnetic run in fifty ended in another state."}, "notes": ["A learned potential took the relaxation's first steps, and DFT finished it. No distortion of lower symmetry was looked for, except any that an order of spins or orbitals brings, so the crystal may be unstable against one.", "The values with spin–orbit coupling rest on a further run, with no atom moved and the spins started along c. All the others leave it out.", "The hull is built from a list of measured and predicted phases of these elements, in the same method. Most of those were relaxed by a learned potential and then loosely by DFT, which in a few left the potential's cell as it was.", "In our tests the cohesive energies of 22 transition metals missed by 0.4 eV per atom on average, and a compound carries its elements' errors in proportion.", "The states at the Fermi level are averaged over about 0.1 eV.", "A label such as Co1 counts that element's sites, in the structure's order.", "The formation energy is relative to ferromagnetic fcc Co (lower in r²SCAN than its usual form) and fcc Ir.", "r²SCAN puts the magnetic metals Cr, Fe and Co too low in energy beside many of their compounds, so one that has been made can seem unstable, most of all where that element is among its competing phases. In our tests, the formation energies of CoSb, Co₂P, Zr₂Co, HfCo₂, FeGe, FeSi and Cr₃Si lay about 0.1 to 0.2 eV per atom above measured ones, but those of Pt's alloys with Cr or Fe (CrPt₃, FePt, FePt₃ and Fe₃Pt) lay about as far below.", "r²SCAN can give a metal moments that are too large, or that the real one lacks, and can choose the wrong order."], "structure": {"cell": {"a": 9.555, "b": 2.666, "c": 6.21, "beta": 104.71}, "sites": [["Co", "2a", 0, 0, 0], ["Co", "2a", 0.0561, 0, 0.6022], ["Co", "2a", 0.3948, 0, 0.2728], ["Ir", "2a", 0.3399, 0, 0.6641], ["Ir", "2a", 0.6668, 0, 0.3276], ["Ir", "2a", 0.7221, 0, 0.9399]], "relaxed_in": "r²SCAN", "before_relaxation": {"source": "a calculated one from the Alexandria database", "space_group": "Cm", "cell": {"a": 9.58, "b": 2.68, "c": 6.231, "beta": 104.73}, "sites": [["Co", "2a", 0, 0, 0], ["Co", "2a", 0.0568, 0, 0.6054], ["Co", "2a", 0.394, 0, 0.2759], ["Ir", "2a", 0.3398, 0, 0.6655], ["Ir", "2a", 0.666, 0, 0.329], ["Ir", "2a", 0.7217, 0, 0.9421]]}}, "values": {"formation_energy_eV_per_atom": 0.028, "energy_above_hull_meV_per_atom": 28, "cohesive_energy_eV_per_atom": 5.9, "band_gap_eV": 0.0, "states_at_fermi_level_per_eV_per_atom": 0.89, "unenhanced_sommerfeld_coefficient_mJ_per_K2_per_mol_of_atoms": 2.09, "density_g_per_cm3": 16.35, "volume_Å3_per_atom": 12.75, "magnetic_order": "ferromagnetic", "kind_of_order_is_decided_in_this_method": true, "net_moment_μB_per_formula_unit": 2.39, "formation_energy_with_spin_orbit_eV_per_atom": 0.021, "band_gap_with_spin_orbit_eV": 0.0, "states_at_fermi_level_with_spin_orbit_per_eV_per_atom": 0.91, "dimensions_of_bonding": 3, "is_polar": true, "nearest_neighbours_Å": {"Co–Ir": 2.53, "Co–Co": 2.55}, "neighbours": {"Co1": "5 Co (2 at 2.55, 1 at 2.66 and 2 at 2.67 Å) and 7 Ir (1 at 2.59, 4 at 2.61 and 2 at 2.62 Å) [anticuboctahedron]", "Co2": "7 Ir at 2.57 to 2.65 Å and 5 Co (2 at 2.60, 1 at 2.66 and 2 at 2.67 Å) [anticuboctahedron]", "Co3": "6 Ir (1 at 2.53, 1 at 2.61 and 4 at 2.65 Å) and 6 Co (2 at 2.55, 2 at 2.60 and 2 at 2.67 Å) [anticuboctahedron]", "Ir1": "6 Co at 2.57 to 2.64 Å and 6 Ir (2 at 2.64 and 4 at 2.67 Å) [anticuboctahedron]", "Ir2": "7 Co at 2.53 to 2.65 Å and 5 Ir (1 at 2.59 and 4 at 2.67 Å) [anticuboctahedron]", "Ir3": "7 Co (1 at 2.59, 2 at 2.61 and 4 at 2.65 Å) and 5 Ir (1 at 2.59, 2 at 2.64 and 2 at 2.67 Å) [anticuboctahedron]"}, "lowest_mixture_of_other_formulas": [{"formula": "Co", "share_of_atoms": 0.5}, {"formula": "Ir", "share_of_atoms": 0.5}], "energy_above_that_mixture_meV_per_atom": 28}, "notes_on_the_results": {"notes": ["Another structure of this formula, one from the Materials Project in space group P-6m2, lies 17 meV per atom below the crystal. That structure has a formation energy of 0.011 eV per atom and 12.9 Å³ per atom, and is listed with 2 atoms in its primitive cell. On its own mesh of k-points, that structure's gap is zero in r²SCAN."]}, "run_times": {"relaxation_and_ground_state": ["The learned potential PET-OMat, first guess at the structure, which DFT may not use (6 atoms): 11 s on 4 vCPUs (AMD EPYC).", "r²SCAN single point, 7 runs (6 atoms): from 16 s (120 k-points, spin-polarised) to 87 s (640 k-points, spin-polarised, light settings) on 4 vCPUs, summing to 5.8 min.", "r²SCAN single point, 22 runs (spin-polarised): from 11 s to 82 s (both of those: 12 atoms, 320 k-points, light settings) on 16 vCPUs (AMD EPYC), summing to 11 min.", "r²SCAN relaxation, 3 runs (spin-polarised): from 18 s (6 atoms, 480 k-points, 6 steps) to 2.5 min (12 atoms, 270 k-points, 8 steps) on 16 vCPUs (AMD EPYC), summing to 3.2 min.", "r²SCAN single point with band energies, 2 runs (6 atoms, 1,152 k-points, spin-polarised): 35 s (bands at 437 k-points) and 35 s (bands at 436 k-points) on 16 vCPUs (AMD EPYC).", "r²SCAN single point with density of states (6 atoms, 240 k-points, 1,920-point k-mesh for the density of states, spin-polarised): 28 s on 16 vCPUs (AMD EPYC).", "r²SCAN+SOC single point with density of states (6 atoms, 240 k-points, 1,920-point k-mesh for the density of states): 58 s on 16 vCPUs (AMD EPYC).", "Together these used 4.8 vCPU-hours."]}}